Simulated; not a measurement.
{"formula": "FeVAsO6", "space_group": "P4_2nm", "property": "magnetocrystalline anisotropy and orbital moments", "method": {"name": "r²SCAN with spin–orbit coupling, in the projected form, by second variation, without the spins' canting", "program": "dft", "known_error": "Our tests hardly cover such a crystal, and so don't give its error. r²SCAN has no unique form for spins that can tilt. On 60 random magnets with small cells, in the DFT code but with older PAW data and coarser k-meshes, the spin–orbit part in its multicollinear form, which we trust less, differed from the projected form's by a median of 21%, and had the other sign for 6."}, "notes": ["The anisotropy is for 0 K, and includes the dipolar energy. We haven't tested the orbital moments against measurements.", "An element's sites are numbered as they come in the structure.", "The remaining notes are on the crystal's structure and ground state.", "In our tests on oxides, the gap in r²SCAN with a U missed measured ones by 0.5 eV on average, and was about as often too wide as too narrow.", "r²SCAN+U can choose the wrong magnetic order, or give one to a crystal that really has none."], "caution": "Some of these results are doubtful; see the notes after them.", "structure": {"cell": {"a": 4.467, "c": 8.793}, "sites": [["Fe", "2a", 0, 0, 0], ["V", "2a", 0, 0, 0.3298], ["As", "2a", 0, 0, 0.6626], ["O", "4c", 0.1858, 0.1858, 0.5016], ["O", "4c", 0.1973, 0.1973, 0.817], ["O", "4c", 0.2103, 0.2103, 0.1657]], "relaxed_in": "r²SCAN+U (U = 2.5 eV on Fe and 1 eV on V)", "starting_structure": "a guess, made by putting other elements into another crystal's structure, and relaxing or resizing it with learned potentials"}, "values": {"anisotropy_constant_MJ_per_m3": 0.15, "anisotropy_energy_meV_per_magnetic_atom": 0.04, "easy_axis": "c", "direction_is_clear_of_the_known_error": false, "orbital_moments_μB": {"spins along c": {"Fe": 0.017, "V": -0.013}, "spins along a": {"Fe": 0.014, "V": -0.013}}}, "ground_state": {"method": "r²SCAN+U", "program": "dft", "energy_above_hull_meV_per_atom": 4, "magnetic_order": "antiferromagnetic"}, "notes_on_the_results": {"notes": ["In the calculated order, spins are opposed in all of the Fe–V pairs at 2.90 Å and in half at 3.50 Å. The real crystal's pattern can be another.", "These values may be far off, even in sign, since it is an insulator whose V has 1 of one spin's d orbitals, and none of the other's, over 80% full.", "Spin–orbit coupling is added to the collinear state by second variation. In r²SCAN the spin moments within atomic spheres are Fe ±3.85, V ±0.76, O1 ±0.10, O2 ±0.05, O3 ±0.11 μB. This calculation leaves out the U, so its moments and gap differ from the ground state's. The magnetic atoms are taken to be those of Fe and V. Without spin–orbit coupling, and on a rough k-mesh, the gap is about 1.1 eV.", "The easy axis comes out as c. Spins at right angles to it, along a, cost 0.0400 meV per magnetic atom more, so K = 0.146 MJ/m³. K is less than semilocal functionals usually miss by in an insulator, so which direction is easier isn't settled.", "In meV per magnetic atom, the energy along a less that along c is made of +0.040 from spin–orbit coupling in second variation and +0.000 from the dipolar fields between the atoms (without a sample's shape). Half the change in each element's spin–orbit energy is Fe +0.035, V +0.000, As +0.002, O +0.002. That splits what two elements cause together equally between them, and would add up to the first part if second order were exact.", "Orbital moments are means over a site's atoms, projected on orthogonalised (Löwdin) atomic orbitals, in second variation, and positive where parallel to the atom's spin.", "The dipolar part is summed over the spin density of the run without spin–orbit coupling. It leaves out each atom's field on itself, taking an atom to be all the points that lie nearest to it. With touching spheres as the atoms, it would be −0.003 meV per magnetic atom, in place of +0.000.", "In its projected form, r²SCAN sees the spin density only along the direction that is being tested, so a tilt of the spins away from that direction has no exchange field. Symmetry lets the spins cant when they lie along some of these directions. The projected form leaves out the energy of that canting, which can exceed the whole anisotropy, and reverse its sign. Second variation in the multicollinear form, which includes canting but can also give an ion a false anisotropy, above all one of spin ½, would make the whole energy along a less that along c +0.055 meV per magnetic atom, in place of +0.040.", "The finest k-mesh has 256 points, with a smearing of 0.05 eV. The directions are compared by their free energies at that smearing. The PAW data and the cutoff, of 594 eV, are the defaults of the DFT code."]}, "run_times": {"this_property": ["r²SCAN single point (36 atoms, 32 k-points, spin-polarised): 28 s on 8 vCPUs (Intel Xeon).", "NumPy and SciPy, dipolar sum over the spin density: 34 s on 8 vCPUs (Intel Xeon).", "r²SCAN single point with force-theorem magnetic anisotropy, continued from the converged state, 3 runs (36 atoms, 32 k-points, spin-polarised): from 90 s to 4.6 min (256-point k-mesh for the non-self-consistent bands) on 8 vCPUs (Intel Xeon), summing to 10 min.", "Together these used 89 vCPU-minutes."]}}